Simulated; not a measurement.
{"formula": "C10H14Cl2MnN2O2", "space_group": "P-1", "property": "magnetocrystalline anisotropy and orbital moments", "method": {"name": "r²SCAN with spin–orbit coupling, in the projected form, by second variation", "program": "dft", "known_error": "On insulators with first-row d³ or high-spin d⁵ ions in our tests, it missed the measured anisotropy by up to 0.35 meV per magnetic atom. On eight of those in the DFT code, second variation missed by up to 0.13 meV, which was half of that crystal's measured value, and gave the wrong sign for one with a tiny anisotropy. r²SCAN has no unique form for spins that can tilt. On 60 random magnets with small cells, in the DFT code but with older PAW data and coarser k-meshes, the spin–orbit part in its multicollinear form, which we trust less, differed from the projected form's by a median of 21%, and had the other sign for 6. In the projected form, second variation came within 10% of self-consistent runs for 56 of the 58 of those that had both."}, "notes": ["The anisotropy is for 0 K, and includes the dipolar energy. We haven't tested the orbital moments against measurements.", "The remaining notes are on the crystal's structure and ground state.", "Without a U, the gap in r²SCAN+rVV10 of a compound with moments on an open d shell can be several times too narrow.", "r²SCAN+rVV10 can choose the wrong magnetic order, or give one to a crystal that really has none."], "values": {"anisotropy_constant_MJ_per_m3": 0.0017, "anisotropy_energy_meV_per_magnetic_atom": 0.0032, "hard_axis": "[1 −0.82 0.27]", "direction_is_clear_of_the_known_error": false, "orbital_moments_μB": {"spins along [0.85 1 0.57]": {"Mn": 0.003}, "spins along [−0.61 −0.04 1]": {"Mn": 0.003}}}, "structure": {"cell": {"a": 6.147, "b": 6.544, "c": 8.542, "alpha": 108.33, "beta": 103.84, "gamma": 97.42}, "sites": [["N", "2i", 0.0299, 0.1507, 0.2786], ["H", "2i", 0.092, 0.3886, 0.7664], ["H", "2i", 0.2611, 0.4135, 0.05], ["H", "2i", 0.2922, 0.7876, 0.4493], ["H", "2i", 0.3201, 0.931, 0.7619], ["H", "2i", 0.3816, 0.2418, 0.3434], ["H", "2i", 0.4279, 0.2552, 0.0112], ["H", "2i", 0.4386, 0.4014, 0.6611], ["Mn", "1a", 0, 0, 0], ["C", "2i", 0.0754, 0.3213, 0.6298], ["C", "2i", 0.139, 0.7741, 0.4904], ["C", "2i", 0.1546, 0.8558, 0.6644], ["C", "2i", 0.2375, 0.2411, 0.3955], ["C", "2i", 0.2677, 0.3292, 0.5712], ["O", "2i", 0.2893, 0.2692, 0.0479], ["Cl", "2i", 0.2758, 0.7614, 0.0745]], "relaxed_in": "r²SCAN+rVV10", "starting_structure": "a measured one from the Crystallography Open Database"}, "ground_state": {"method": "r²SCAN+rVV10", "program": "dft", "energy_above_hull_meV_per_atom": 165, "magnetic_order": "antiferromagnetic"}, "notes_on_the_results": {"notes": ["In the calculated order, spins are opposed in all of the Mn–Mn pairs at 6.15 Å and in all at 6.54 Å. The real crystal's pattern can be another.", "Spin–orbit coupling is added to the collinear state by second variation. In r²SCAN the spin moments within atomic spheres are Mn ±4.25 μB. Without spin–orbit coupling, and on a rough k-mesh, the gap is about 2.2 eV.", "The easiest direction comes out as [0.85 1 0.57]. Spins along [−0.61 −0.04 1] cost 0.0032 meV per magnetic atom more, and along [1 −0.82 0.27], the hardest, 0.1211. The barrier between the first two is K = 0.0017 MJ/m³. K is less than semilocal functionals usually miss by in an insulator, so which direction is easier isn't settled.", "In meV per magnetic atom, the energy along [−0.61 −0.04 1] less that along [0.85 1 0.57] is made of +0.0018 from spin–orbit coupling in second variation and +0.0014 from the dipolar fields between the atoms (without a sample's shape). Half the change in each element's spin–orbit energy is N −0.0004, H +0.0000, Mn +0.0031, C −0.0003, O −0.0022, Cl +0.0015. That splits what two elements cause together equally between them, and would add up to the first part if second order were exact.", "Orbital moments are means over a site's atoms, projected on orthogonalised (Löwdin) atomic orbitals, in second variation, and positive where parallel to the atom's spin.", "The dipolar part is summed over the spin density of the run without spin–orbit coupling. It leaves out each atom's field on itself, taking an atom to be all the points that lie nearest to it. With touching spheres as the atoms, it would be −0.0012 meV per magnetic atom, in place of +0.0014.", "In its projected form, r²SCAN sees the spin density only along the direction that is being tested, so a tilt of the spins away from that direction has no exchange field.", "The finest k-mesh has 216 points, with a smearing of 0.05 eV. The directions are compared by their free energies at that smearing. The PAW data and the cutoff, of 594 eV, are the defaults of the DFT code."]}, "run_times": {"this_property": ["r²SCAN single point (62 atoms, 3×3×3 k-mesh, spin-polarised): 31 s on 8 vCPUs (Intel Xeon).", "NumPy and SciPy, dipolar sum over the spin density: 58 s on 8 vCPUs (Intel Xeon).", "r²SCAN single point with force-theorem magnetic anisotropy, continued from the converged state (62 atoms, 3×3×3 k-mesh, 6×6×6 k-mesh for the non-self-consistent bands, spin-polarised): 9.4 min on 8 vCPUs (Intel Xeon).", "Together these used 87 vCPU-minutes."]}}